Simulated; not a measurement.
{"material": "amorphous SiO₂/largely crystalline HfO₂ with an oxide layer of 50% Be and 50% Cs", "family": "dipole layers between amorphous silica and largely crystalline hafnia", "design": {"dopant": "Cs", "codopant": "Be", "share": 50}, "added_cations_1e14_per_cm2": {"Be": 3.63, "Cs": 3.63}, "method": "Learned potentials made this structure. NEP89 quenched the two films, and PET-MAD relaxed them, and then, with every mass set to 25 u, melted the middle of the stack at 5000 K, held it at 3200 K for 4.5 ps, cooled it to 1400 K in 9 ps and then to 100 K, and relaxed it. r²SCAN at 500 eV (PAW, Γ point, dipole correction) then relaxed it for up to 12 steps, towards 0.12 eV/Å. Atoms tagged 0 stayed where the potentials put them, and those tagged 2 moved as one body. The undoped stacks' and crystalline oxides' values were calculated beforehand in the DFT code, with the same PAW files. A threshold shift is the vacuum step of a blank, which is the same stack with a layer of HfO₂, less this stack's.", "check_against_measurements": "This method missed its check: for six elements, differences between mean shifts were 0.32 V off, where 0.25 was allowed and predicting no change gives 0.44. That supports a large change's direction, and not its size. The other quantities are unchecked. No measured shift was compared for Be. No measured shift was compared for Cs.", "limits": "There is no silicon channel, gate metal or fixed charge, and the layer was put at the interface by hand. The potentials have no explicit long-range electrostatics. PET-MAD's energies favour large dipoles more than r²SCAN's do, so it probably exaggerates differences between layers. The slab's free faces can set its gap. The melt's height is fixed by an assumed volume for each oxide, which the added thickness mostly repeats.", "note": "This is one small glass. Its step scatters from glass to glass by 0.6 to 1.2 V, depending on the layer, so only the mean of many is a prediction. A state's shares are as the DFT code divides it among the atoms, and another division would give other shares.", "zero_of_the_shifts": "The blank only adds HfO₂ to HfO₂, which should shift nothing, yet its vacuum step lies 0.26 ± 0.05 V from that of the stack with no layer, for an unknown cause. So the zero of these shifts is unsure by about that much, and those from the blank were mostly more negative than the measured ones.", "threshold_shift_of_all_cells_V": {"mean": -1.373, "standard_error": 0.101, "cells": 124, "mean_from_the_stack_with_no_layer": -1.105}, "r2SCAN": {"vacuum_step_hafnia_less_silica_eV": -0.827, "slab_gap_eV": 4.236, "highest_filled_state_shares": {"O": 0.92, "Si": 0.04, "Hf": 0.01, "Be": 0.0, "Cs": 0.03}, "lowest_empty_state_shares": {"O": 0.4, "Si": 0.0, "Hf": 0.6, "Be": 0.0, "Cs": 0.0}, "threshold_shift_V": -0.964, "largest_force_left_eV_per_angstrom": 0.101, "dopants": {"Be": {"effective_coordination_number": 2.88, "oxygen_bond_angstrom": 1.545, "share_of_its_oxygens_on_Si": 0.2, "share_of_its_oxygens_on_Hf": 0.7}, "Cs": {"effective_coordination_number": 6.0, "oxygen_bond_angstrom": 3.142, "share_of_its_oxygens_on_Si": 0.45, "share_of_its_oxygens_on_Hf": 0.55}}, "Si_O_Si_bridges": 46, "oxygens_on_one_Si": 4, "O_O_bonds": 0}, "structure_from_the_learned_potentials": {"cell_angstrom": [10.5, 10.5, 29.0], "elements": "O O Si O Si O Si O O O O Si O Si O O Si O O O O O O Si O O O O Si O O O Si Si Si O O Si O O Si O Si O O Si Si O O Si O Si Si O Si Si O O O O O O O O O O O Si O O Si Si Hf O O Hf O Hf Hf O O O O O O Hf O Hf O O O O O Hf Hf O Hf Hf O O Hf Hf O O Hf Hf Hf O O Hf O Hf O O O O O O Hf Hf O O O Hf O Hf O O O O O O O O O O O O Hf O O O Hf Hf Be Be O O O O Be O Cs Be Cs O Cs Cs", "tags": "11100011000100101010111111001111011110100100110001010000101110011011010122222211221222221121222212211121121121211122221212121121112111112112112111111111111111", "positions_angstrom": [[6.782, 2.644, 10.146], [3.542, 6.42, 9.381], [0.494, 6.301, 10.868], [10.055, 2.446, 8.961], [4.059, 4.326, 6.011], [10.076, 6.903, 7.802], [3.116, 6.85, 12.402], [10.2, 0.603, 12.171], [9.13, 8.247, 5.924], [6.52, 6.773, 7.766], [8.006, 0.011, 5.856], [3.925, 7.954, 9.89], [5.602, 4.932, 5.945], [1.937, 6.441, 5.703], [1.051, 7.392, 9.767], [5.473, 0.71, 6.593], [6.063, 5.686, 11.97], [7.048, 4.171, 7.998], [7.093, 6.936, 12.301], [9.766, 10.467, 7.709], [8.948, 0.212, 10.033], [5.542, 8.009, 9.858], [3.486, 9.332, 9.103], [3.355, 0.453, 9.372], [4.692, 4.027, 9.606], [9.732, 6.913, 11.686], [3.003, 5.303, 5.165], [2.064, 6.485, 7.328], [8.714, 0.122, 11.603], [6.158, 4.577, 13.156], [2.021, 3.988, 9.392], [4.49, 6.013, 11.958], [3.913, 1.186, 6.437], [8.311, 7.647, 11.444], [6.316, 4.036, 9.486], [5.008, 0.632, 16.427], [1.768, 6.033, 11.838], [9.46, 9.825, 6.219], [6.706, 5.214, 10.541], [7.665, 1.368, 8.05], [1.809, 9.397, 5.96], [8.044, 7.778, 9.841], [6.841, 5.403, 6.942], [6.835, 9.361, 7.969], [8.466, 9.111, 12.135], [0.512, 3.519, 9.845], [6.793, 7.977, 8.824], [0.389, 10.054, 5.435], [3.007, 0.001, 5.728], [5.952, 1.605, 11.064], [3.948, 2.685, 5.718], [3.389, 4.813, 9.031], [1.074, 7.456, 8.163], [0.328, 6.162, 5.398], [9.141, 1.09, 8.725], [9.542, 6.713, 6.276], [5.093, 2.332, 12.227], [3.537, 4.511, 7.491], [4.794, 0.833, 10.161], [7.19, 0.777, 11.815], [10.348, 4.976, 10.138], [3.166, 1.264, 7.883], [1.465, 8.93, 7.523], [0.652, 2.789, 11.267], [3.319, 8.151, 11.375], [2.218, 7.992, 5.198], [2.143, 1.412, 12.905], [5.294, 3.246, 13.584], [8.254, 5.712, 6.162], [2.037, 0.728, 10.348], [6.946, 0.243, 7.099], [1.173, 1.307, 11.667], [9.993, 8.703, 23.398], [2.99, 2.206, 21.829], [8.238, 4.61, 23.825], [8.242, 0.795, 22.31], [9.988, 2.208, 21.826], [4.74, 0.795, 22.313], [4.726, 5.319, 18.19], [8.248, 0.957, 20.222], [2.99, 7.453, 21.813], [1.241, 9.847, 23.83], [8.191, 6.195, 20.101], [8.244, 9.852, 23.83], [9.992, 4.926, 22.01], [6.492, 8.704, 23.402], [6.49, 10.18, 22.02], [1.243, 6.041, 22.293], [3.752, 3.445, 14.176], [8.506, 3.422, 19.643], [4.738, 9.851, 23.835], [8.271, 8.747, 19.922], [9.996, 7.454, 21.81], [2.992, 3.459, 23.411], [6.491, 3.462, 23.406], [8.239, 2.166, 23.782], [2.857, 2.317, 19.649], [9.99, 3.46, 23.408], [9.993, 10.18, 22.014], [6.073, 3.981, 18.965], [4.79, 10.32, 18.456], [8.023, 4.877, 18.32], [4.743, 2.164, 23.786], [8.13, 0.334, 16.274], [6.479, 7.72, 19.68], [1.242, 0.794, 22.308], [9.982, 2.053, 19.754], [1.229, 6.279, 20.059], [1.241, 7.405, 23.768], [8.339, 9.944, 18.184], [1.242, 4.604, 23.826], [1.492, 5.04, 18.208], [3.251, 1.358, 18.026], [6.569, 6.348, 18.022], [6.491, 4.927, 22.005], [8.244, 7.411, 23.764], [6.487, 2.206, 21.826], [2.993, 4.924, 22.012], [2.976, 7.852, 19.612], [8.242, 6.044, 22.291], [3.209, 9.197, 18.118], [4.743, 4.608, 23.826], [9.957, 5.661, 18.107], [2.991, 8.702, 23.4], [2.596, 1.412, 15.403], [6.804, 1.751, 16.33], [1.237, 2.161, 23.783], [4.753, 6.403, 20.088], [1.027, 8.788, 19.595], [6.431, 9.057, 18.052], [6.493, 7.457, 21.812], [4.743, 1.304, 20.129], [1.319, 0.933, 20.214], [4.806, 8.938, 20.038], [10.164, 0.485, 18.46], [3.284, 4.13, 19.056], [4.745, 7.41, 23.764], [4.628, 4.695, 16.359], [6.677, 2.335, 19.822], [2.991, 10.178, 22.017], [0.947, 3.236, 19.066], [7.85, 3.454, 16.894], [4.742, 6.043, 22.291], [9.894, 7.415, 19.509], [3.354, 4.282, 15.647], [2.798, 2.096, 14.108], [3.068, 7.317, 13.885], [2.969, 6.522, 18.061], [6.234, 2.385, 14.54], [6.638, 1.123, 18.298], [0.806, 10.246, 19.268], [9.426, 8.355, 17.722], [1.37, 8.671, 15.858], [3.555, 1.225, 16.496], [10.335, 2.644, 15.202], [1.974, 4.471, 16.373], [4.484, 9.928, 13.561], [7.129, 7.556, 15.391]]}, "structure_after_r2SCAN": {"cell_angstrom": [10.5, 10.5, 29.0], "elements": "O O Si O Si O Si O O O O Si O Si O O Si O O O O O O Si O O O O Si O O O Si Si Si O O Si O O Si O Si O O Si Si O O Si O Si Si O Si Si O O O O O O O O O O O Si O O Si Si Hf O O Hf O Hf Hf O O O O O O Hf O Hf O O O O O Hf Hf O Hf Hf O O Hf Hf O O Hf Hf Hf O O Hf O Hf O O O O O O Hf Hf O O O Hf O Hf O O O O O O O O O O O O Hf O O O Hf Hf Be Be O O O O Be O Cs Be Cs O Cs Cs", "tags": "11100011000100101010111111001111011110100100110001010000101110011011010122222211221222221121222212211121121121211122221212121121112111112112112111111111111111", "positions_angstrom": [[6.808, 2.587, 10.126], [3.565, 6.388, 9.37], [0.532, 6.26, 10.861], [10.055, 2.446, 8.961], [4.059, 4.326, 6.011], [10.076, 6.903, 7.802], [3.198, 6.714, 12.387], [10.251, 0.541, 12.158], [9.13, 8.247, 5.924], [6.52, 6.773, 7.766], [8.006, 0.011, 5.856], [3.938, 7.918, 9.895], [5.602, 4.932, 5.945], [1.937, 6.441, 5.703], [1.069, 7.371, 9.767], [5.473, 0.71, 6.593], [6.136, 5.565, 11.994], [7.048, 4.171, 7.998], [7.126, 6.865, 12.296], [9.766, 10.467, 7.709], [9.001, 0.18, 10.015], [5.552, 8.006, 9.861], [3.479, 9.298, 9.122], [3.372, 0.428, 9.372], [4.723, 3.988, 9.59], [9.757, 6.854, 11.673], [3.003, 5.303, 5.165], [2.064, 6.485, 7.328], [8.775, 0.059, 11.582], [6.297, 4.446, 13.169], [2.056, 3.947, 9.403], [4.558, 5.862, 11.929], [3.913, 1.186, 6.437], [8.335, 7.586, 11.43], [6.344, 3.987, 9.486], [5.492, 0.165, 16.366], [1.81, 5.968, 11.817], [9.46, 9.825, 6.219], [6.775, 5.13, 10.553], [7.665, 1.368, 8.05], [1.809, 9.397, 5.96], [8.05, 7.751, 9.832], [6.841, 5.403, 6.942], [6.835, 9.361, 7.969], [8.52, 9.048, 12.114], [0.542, 3.483, 9.853], [6.793, 7.977, 8.824], [0.389, 10.054, 5.435], [3.007, 0.001, 5.728], [6.005, 1.523, 11.036], [3.948, 2.685, 5.718], [3.414, 4.779, 9.04], [1.074, 7.456, 8.163], [0.328, 6.162, 5.398], [9.141, 1.09, 8.725], [9.542, 6.713, 6.276], [5.214, 2.204, 12.259], [3.537, 4.511, 7.491], [4.827, 0.794, 10.126], [7.243, 0.684, 11.76], [10.386, 4.943, 10.128], [3.166, 1.264, 7.883], [1.465, 8.93, 7.523], [0.685, 2.743, 11.266], [3.378, 8.048, 11.4], [2.218, 7.992, 5.198], [2.175, 1.379, 12.938], [5.54, 3.051, 13.638], [8.254, 5.712, 6.162], [2.078, 0.71, 10.357], [6.946, 0.243, 7.099], [1.22, 1.273, 11.69], [10.471, 8.248, 23.369], [3.467, 1.75, 21.8], [8.716, 4.154, 23.796], [8.72, 0.34, 22.281], [10.465, 1.753, 21.798], [5.218, 0.34, 22.284], [5.185, 4.873, 18.201], [8.715, 0.499, 20.167], [3.468, 6.998, 21.784], [1.719, 9.392, 23.801], [8.647, 5.757, 20.081], [8.722, 9.397, 23.802], [10.469, 4.471, 21.981], [6.97, 8.249, 23.373], [6.968, 9.725, 21.992], [1.721, 5.586, 22.264], [4.0, 3.203, 14.227], [8.988, 2.959, 19.579], [5.216, 9.396, 23.807], [8.737, 8.321, 19.906], [10.474, 6.999, 21.781], [3.47, 3.004, 23.382], [6.968, 3.007, 23.377], [8.717, 1.711, 23.753], [3.333, 1.856, 19.607], [10.467, 3.005, 23.38], [10.47, 9.725, 21.986], [6.552, 3.57, 18.992], [5.26, 9.883, 18.427], [8.477, 4.448, 18.306], [5.22, 1.709, 23.757], [8.556, -0.052, 16.226], [6.947, 7.28, 19.663], [1.719, 0.339, 22.28], [10.456, 1.599, 19.732], [1.7, 5.843, 20.054], [1.719, 6.95, 23.74], [8.785, 9.537, 18.177], [1.719, 4.148, 23.798], [1.941, 4.608, 18.249], [3.728, 0.955, 17.944], [7.024, 5.922, 18.002], [6.969, 4.472, 21.976], [8.722, 6.956, 23.735], [6.964, 1.751, 21.797], [3.471, 4.469, 21.984], [3.442, 7.414, 19.6], [8.72, 5.589, 22.262], [3.664, 8.784, 18.109], [5.22, 4.153, 23.798], [10.411, 5.236, 18.124], [3.469, 8.247, 23.372], [3.152, 0.944, 15.269], [7.22, 1.36, 16.264], [1.715, 1.706, 23.754], [5.226, 5.971, 20.074], [1.481, 8.342, 19.552], [6.902, 8.642, 18.037], [6.971, 7.002, 21.783], [5.212, 0.849, 20.087], [1.798, 0.467, 20.175], [5.279, 8.506, 20.009], [10.644, 0.043, 18.411], [3.749, 3.684, 19.075], [5.222, 6.955, 23.735], [5.041, 4.261, 16.371], [7.15, 1.9, 19.792], [3.469, 9.723, 21.988], [1.414, 2.782, 19.053], [8.268, 3.052, 16.861], [5.219, 5.588, 22.263], [10.346, 6.987, 19.485], [3.725, 3.921, 15.69], [3.104, 1.825, 14.078], [3.213, 7.116, 13.884], [3.44, 6.086, 18.069], [6.534, 2.167, 14.53], [7.085, 0.742, 18.231], [1.286, 9.804, 19.218], [9.835, 7.931, 17.697], [1.752, 8.349, 15.909], [4.056, 0.781, 16.419], [10.842, 1.977, 15.511], [2.363, 4.056, 16.414], [4.932, 9.582, 13.556], [7.633, 7.187, 15.421]]}, "run_times": ["melt and quench of 2 cells with the learned potential PET-MAD, 64 runs (158 atoms): 2,095 to 4,221 s each on 4 vCPUs (AMD EPYC, Intel Xeon).", "r²SCAN relaxation, 125 runs (158 atoms): 93 to 1,151 s each on 16 vCPUs (AMD EPYC, Intel Xeon).", "HSE06 single point, 4 runs (158 atoms): 336 to 896 s each on 16 vCPUs (AMD EPYC, Intel Xeon)."]}